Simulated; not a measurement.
{"material": "amorphous Zr₅₈Pb₃₇Ba₅ oxide", "nominal_atomic_percent": {"Ba": 1.94, "O": 61.24, "Pb": 14.34, "Zr": 22.48}, "how_its_cells_were_made": "The learned potential PET-MAD-S 1.6 cooled 6 melts of about 98 atoms (starting temperature 3900 to 4400 K) at 85 to 97 K/ps, with its pressure corrected to DFT's, to 45% of their starting temperature, and then to 300 K in a few ps. VASP, in r²SCAN+rVV10 without spin, then relaxed each glass's atoms and volume at 0 K. Springs kept the hot anions from pairing. So fast a quench leaves more disorder than a real glass has, and the composition may really crystallise or unmix.", "cells": 6, "density": {"method": "The volume that VASP's r²SCAN+rVV10 gave after the learned potential's quench.", "known_error": "It was 4% from the measured density (root mean square) in 45 oxide glasses and dense films.", "g_per_cm3": 6.42}, "thermal_conductivity": {"method": "Calculated by the harmonic theory of Allen and Feldman, in r²SCAN+rVV10 without spin, by our plane-wave PAW DFT code. That relaxed each cell's atoms again at its volume, to 0.003 eV/Å, and found its force constants by perturbation theory, at 500 eV and Γ. They were interpolated to 4×4×4 wavevectors, with the long-ranged forces of the Born charges. A mode's diffusivity sums its couplings to the others by the heat flux, and we gave that sum's delta function a Gaussian's standard deviation of 0.93 to 0.97 meV, which is four spacings of the lower half of the modes. The modes have Bose–Einstein statistics, and the structure is frozen at every temperature. Anharmonicity, the long free paths of sound waves, any electrons' heat and a film's interfaces are left out.", "known_error": "It usually reads low, and it failed its check on films. For about 55 bulk oxide glasses at room temperature, it gave a median 0.8 of the measured value, and 0.65 to 1.1 for eight in ten. About a quarter of those were measured as diffusivities, which we multiplied by our own heat capacities. For 19 oxide and nitride films the median was 0.8 too, but that range was 0.5 to 1.6, and it predicted the changes between one laboratory's films no better than assuming none. In–Zn and In–Ga–Zn oxides read 0.45 to 0.75, and no oxide of Hf or Zr could be checked. Other temperatures are nearly unchecked, and the cold values can be much lower still, as Si₃N₄'s was at 100 K.", "numerical_tests": "In tests on three to fourteen oxide cells each, other k-points, a higher cutoff or HSE06 moved the value at 300 K by under 2%. Twice the atoms moved Al₂O₃'s by 2%, and SiO₂'s by −1 ± 8%. VASP's force constants, with our own sum, agreed within 3% in two cells.", "cautions": ["Some of these results are doubtful; see the notes after them."], "at_300_k_w_per_m_k": 0.593, "its_standard_error_over_the_cells": 0.02, "by_cell_at_300_k_w_per_m_k": {"1": 0.629, "2": 0.663, "3": 0.57, "4": 0.548, "5": 0.565, "6": 0.584}, "thermal_diffusivity_at_300_k_mm2_per_s": 0.287, "by_temperature_w_per_m_k": {"100 K": 0.304, "150 K": 0.417, "200 K": 0.498, "250 K": 0.554, "300 K": 0.593, "400 K": 0.64, "500 K": 0.666, "600 K": 0.681}, "notes_on_the_results": {"cautions": ["In cells 2, 3 and 5, some interpolated modes away from Γ are imaginary, and are left out."]}}, "minimum_thermal_conductivity": {"method": "Cahill and Pohl's formula, for comparison, with the speeds of sound from Voigt's averages of VASP's r²SCAN+rVV10 elastic constants. For those a learned potential proposed how the ions follow a strain.", "known_error": "For about 75 oxides and nitrides, the value at 300 K was a median 1.0 times the measured one, and 0.7 to 1.6 for eight in ten. Such cells' Young's moduli average about a fifth under the measured ones, so the speeds are probably a tenth low.", "longitudinal_and_transverse_speeds_km_per_s": [3.73, 1.92], "at_300_k_w_per_m_k": 0.62, "at_high_temperature_w_per_m_k": 0.66}, "thermodynamics": {"method": "Our harmonic sums over the same r²SCAN+rVV10 modes of our DFT code, at constant volume.", "known_error": "They weren't checked against measurements. They leave out anharmonicity, expansion, the glass transition and the configurational entropy.", "heat_capacity_j_per_g_k": {"100 K": 0.156, "150 K": 0.219, "200 K": 0.266, "250 K": 0.298, "300 K": 0.322, "400 K": 0.35, "500 K": 0.365, "600 K": 0.375}, "vibrational_entropy_at_300_k_j_per_k_and_mole_of_atoms": 24.8, "zero_point_energy_mev_per_atom": 57.2}, "vibrations": {"method": "Our sums over the same harmonic r²SCAN+rVV10 modes and Allen–Feldman diffusivities of our DFT code, with the cells pooled. A participation ratio is 1 where all atoms share a mode's energy equally.", "known_error": "They weren't checked against measurements. In four cells of various glasses, VASP's wavenumbers agreed within about 5 cm⁻¹ (root mean square). So small a cell describes the lowest band poorly, and overstates a localised mode's participation ratio.", "columns": ["per cent of the modes", "their mean diffusivity in mm²/s", "per cent of the conductivity at 300 K", "their mean participation ratio at Γ", "per cent of the infrared intensity at Γ, by the Born charges of every cell"], "by_wavenumber_per_cm": {"0 to 50": [5.6, 0.417, 10.0, 0.13, 0.4], "50 to 100": [12.2, 0.276, 14.4, 0.19, 1.5], "100 to 150": [9.2, 0.292, 11.2, 0.34, 2.6], "150 to 200": [9.0, 0.294, 10.7, 0.36, 4.2], "200 to 250": [8.8, 0.281, 9.7, 0.36, 6.7], "250 to 300": [8.2, 0.279, 8.6, 0.37, 10.8], "300 to 350": [7.4, 0.275, 7.1, 0.35, 12.4], "350 to 400": [7.4, 0.281, 6.9, 0.33, 14.9], "400 to 450": [6.8, 0.284, 6.0, 0.31, 14.6], "450 to 500": [6.6, 0.269, 5.0, 0.29, 11.7], "500 to 550": [5.9, 0.275, 4.2, 0.27, 8.9], "550 to 600": [4.2, 0.281, 2.8, 0.25, 4.7], "600 to 650": [2.1, 0.303, 1.4, 0.24, 2.2], "650 to 700": [2.9, 0.222, 1.2, 0.21, 2.0], "700 to 750": [2.5, 0.122, 0.5, 0.14, 1.5], "750 to 800": [1.1, 0.068, 0.1, 0.06, 0.9], "800 to 850": [0.1, 0.079, 0.0, 0.03, 0.2]}}, "dielectric_response": {"method": "Perturbation theory in r²SCAN+rVV10 by our DFT code, on a shifted 2×2×2 mesh, with the ions' part from the harmonic modes at Γ. One soft mode can dominate that part in a cell, so these are medians over every cell.", "known_error": "These weren't themselves checked against measurements. In 356 oxide cells both constants were a median 2% above those of a method in VASP, whose static constant erred by about 25% against measured oxides. That one was 1.6 to 1.8 times too high for five of nine films with much La or Zr, and only 0.4 to 0.6 of the four highest measured constants, those of Nb₂O₅, SrTa₂O₆, LaLuO₃ and a bismuth borate.", "electronic_dielectric_constant": 4.57, "static_dielectric_constant": 22.2, "mean_born_charges_e": {"Ba": 2.93, "O": -2.6, "Pb": 2.92, "Zr": 4.95}}, "run_times": ["r²SCAN+rVV10 relaxation, perturbation theory with a field and Allen–Feldman sums in our DFT code, 6 runs (98 atoms): 658 to 888 s each on 16 vCPUs (AMD EPYC)."]}